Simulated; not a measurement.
{"formula": "PdPt3Si2", "space_group": "Pmc2_1", "property": "electric field gradients and quadrupole couplings", "method": {"name": "r²SCAN", "program": "our DFT code", "known_error": "These runs use's own PAW data, which differ from the ground state's."}, "notes": ["The gradients are for atoms at rest. Vzz is the tensor's principal value of largest size. A coupling is the size of eQVzz/h, for the isotope's tabulated quadrupole moment Q (Stone, IAEA, INDC(NDS)-0833, 2021). A site's number counts its element's sites in the structure's order.", "Spin–orbit coupling is left out, which can move the gradients at and beside Pt. In our tests it moved some heavy elements' by next to nothing, and Bi's in Bi₂Se₃ by over half."], "caution": "Some of these results are doubtful; see the notes after them.", "structure": {"cell": {"a": 3.735, "b": 7.297, "c": 6.416}, "sites": [["Pd", "2a", 0, 0.0885, 0], ["Pt", "2a", 0, 0.3308, 0.3989], ["Pt", "2b", 0.5, 0.1721, 0.6702], ["Pt", "2b", 0.5, 0.3921, 0.0599], ["Si", "2a", 0, 0.3666, 0.7836], ["Si", "2b", 0.5, 0.1311, 0.2915]], "relaxed_in": "r²SCAN", "starting_structure": "a calculated one from the Alexandria database"}, "values": {"sites": {"Pd": {"Vzz_1e21_V_per_m2": -2.52, "asymmetry": 0.28, "isotope": "105Pd", "quadrupole_coupling_size_MHz": 40.3, "highest_NQR_line_MHz": 11.9}, "Pt1": {"Vzz_1e21_V_per_m2": -4.1, "asymmetry": 0.85, "Vzz_axis": "at 56° to its shortest bond (to Si)"}, "Pt2": {"Vzz_1e21_V_per_m2": -4.04, "asymmetry": 0.94, "Vzz_axis": "along c (towards a neighbouring Si)"}, "Pt3": {"Vzz_1e21_V_per_m2": -4.33, "asymmetry": 0.3, "Vzz_axis": "at 78° to its shortest bond (to Si)"}, "Si1": {"Vzz_1e21_V_per_m2": -2.26, "asymmetry": 0.29}, "Si2": {"Vzz_1e21_V_per_m2": -1.92, "asymmetry": 0.65}}}, "ground_state": {"method": "r²SCAN", "program": "our DFT code", "energy_above_hull_meV_per_atom": 54, "magnetic_order": "none"}, "notes_on_the_results": {"notes": ["By Löwdin's projections in our DFT code, Pt1's d orbitals hold 9.01 electrons, and dxy + dx²−y² − (dxz + dyz)/2 − dz² is +0.01, with z along the axis of Vzz; Pt2's d orbitals hold 9.02 electrons, and dxy + dx²−y² − (dxz + dyz)/2 − dz² is 0.00, with z along the axis of Vzz; Pt3's d orbitals hold 9.07 electrons, and dxy + dx²−y² − (dxz + dyz)/2 − dz² is −0.08, with z along the axis of Vzz. These counts move charge from anions to cations, so they compare only between sites with like neighbours, and to about 0.03 electron. A positive imbalance makes Vzz more positive, but uneven p orbitals, which aren't counted, often outweigh it.", "The gradient at Pd, Pt1, Pt2 and Pt3 is what is left of large parts that cancel. In our repeats of gradients over 0.3 × 10²¹ V/m² that passed our other checks, our DFT code's and VASP's sizes differed by over a quarter at 3 of 36 sites of Pd.", "At Pd, Si1 and Si2, a coarser mesh of k-points may change the gradient by up to a quarter, or by 0.04 × 10²¹ V/m² where it is small.", "We haven't compared a gradient at Pt1, Pt2 and Pt3 with measurement, so the known error doesn't cover it.", "Where the asymmetry is near 1, Vzz's sign and axis say little."]}, "run_times": {"this_property": ["Our DFT code, r²SCAN single point with electric field gradients (12 atoms, 1,008 k-points): 1.8 min on 4 vCPUs (Intel Xeon).", "Our DFT code, r²SCAN single point with electric field gradients on a coarser k-mesh as a check (12 atoms, 500 k-points): 2.0 min on 4 vCPUs (Intel Xeon).", "Our DFT code, r²SCAN single point (12 atoms, 500 k-points): 52 s on 4 vCPUs (AMD EPYC).", "Together these used 19 vCPU-minutes."]}}